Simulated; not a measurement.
{"formula": "SiC", "crystal": "3C-SiC", "space_group": "F-43m", "property": "how much a point defect lowers the lattice thermal conductivity", "of": {"defect": "Li on C's site", "site": "4c (0.25, 0.25, 0.25)", "charge": 1, "unpaired_electrons": 2, "guest's_distance_from_that_site_in_r²SCAN_Å": 1.62, "masses_amu": {"Li": 6.9, "C": 12.0}, "1e20_per_cm3_as_percent_of_the_atoms": 0.1}, "series": ["Defects on C's site in 3C-SiC, at a charge of +1, as scatterers of heat", "Li on C's site in 3C-SiC, at each charge, as a scatterer of heat", "Li on C's site in different crystals, at a charge of +1, as a scatterer of heat"], "method": {"programs": "VASP 6.6.1 for the forces, phono3py 4.13 for three-phonon scattering and the Boltzmann equation, FourPhonon 1.3 for four-phonon scattering, and our own scripts for the sum over the three lowest branches, isotope scattering (by Tamura's formula), relaxations, force constants and T-matrix", "steps": ["The defect's spin and starting structure were taken from a separate search of ours in VASP, among several structures.", "It was relaxed in r²SCAN in supercells of 64 and 216 sites, and from r²SCAN's structure in HSE06 and in PBEsol in 64, each at that method's own lattice constants, in a uniform background charge, with its spin held. Since one k-point can distort a defect in the small supercell, r²SCAN relaxed it there with 4 symmetric ones, and the force that one alone then leaves was taken out of the other two methods' relaxations. Its distances and stretching constants are given for the large supercell in r²SCAN, and for the small one in the other two. ", "In each of those, force constants were calculated for the guest and its first neighbours, and for any far-moved or spin-bearing atoms and their neighbours, by moves of ±0.02 Å, with symmetry used for equivalent atoms. In r²SCAN's small supercell that was done for the nearest 20 atoms, out to about the second neighbours, and every method takes the outer ones' part from there. HSE06 and PBEsol take the change from the small supercell to the large one from r²SCAN. Further out, to about 8 Å, the change in the force constants comes from the defect's strain and the pure crystal's third-order constants.", "Each phonon's rate of scattering is the T-matrix's, which holds to all orders for one defect in an endless crystal (after Mingo and others, 2010). It's averaged over the defect's orientations, multiplied by the concentration, and added to the phonon's other rates. A rate that is given for a frequency is a weighted mean over the phonons within about 12% of it, each scaled to it as the fourth power (or within about 20% and as the square, for the pure crystal's). So near a sharp resonance it can be far from the rate at that very frequency. Mass and bonds interfere, so their separate parts don't add up to the whole. A resonance here is a frequency at which one scattering channel's phase shift rises through an odd multiple of π/2, where that channel scatters as strongly as it can. It may be sharp or very broad, and is counted only if the shift goes on by at least 0.1π before it falls back. The shifts are found with the crystal's spectrum smoothed over about 0.2% of its highest frequency, so a resonance that needs a sharper feature of that spectrum, such as a flat band's edge, isn't counted. In 200 tests on coarser grids of frequencies and wavevectors, 96% gave the same result within 3%. In the others the lowest resonance moved by up to 60%, or was found on only one grid.", "The pure crystal was relaxed in each method, at 0 K and with no thermal expansion. HSE06's was relaxed in r²SCAN with the hybrid's change in the forces and stress added, as found in a supercell of 64 atoms.", "Its harmonic force constants come from moving each atom by ±0.02 Å, in r²SCAN in a supercell of 216 atoms. HSE06's and PBEsol's are those, plus the method's own difference from r²SCAN in 64 atoms. Each supercell has one k-point, away from Γ, and a cutoff of 420 eV. The dipoles' long-range part has VASP's Born charges in PBEsol, and the electronic permittivity in r²SCAN from our DFT code. It's multiplied by 1.02 in HSE06 and 0.92 in PBEsol, as fitted to their distant force constants.", "Its third- and fourth-order constants were fitted to the forces in small, randomly shaken supercells, in r²SCAN and in PBEsol. HSE06 has no fit of its own. It takes r²SCAN's, with the third order multiplied by 1.02, the ratio of the two methods' cubic forces in one shaken supercell.", "The conductivity is the lattice's alone, with three-phonon, four-phonon and natural isotope scattering, and is a mean over directions unless one is named. Relaxation times were summed over a mesh of 29,791 wavevectors, except in the three lowest branches, which our own script summed over 6,000 distinct ones that crowd towards Γ. There the three- and four-phonon rates are interpolated, with the three-phonon ones near Γ calculated on meshes two and four times as fine. For longer waves than were calculated, both are taken to fall as the square of the frequency. What the full solution of the Boltzmann equation adds to the relaxation times' result was taken from a mesh of 9,261 wavevectors, and the tunnelling between branches was added."], "known_error": "This method missed our pass mark against measurements at 300 K. For 11 impurities that give few free carriers, r²SCAN's added thermal resistivity is typically off by a factor of 1.6, either way, where the mark was 1.5. The worst three are off by 2.5 to 3, and the conductivity itself typically by 22%. Of 21 pairs of their samples that differ clearly, 15 are in the right order. A twelfth impurity gave no result. It's much worse for dopants that give free carriers. For five in Si, 3C-SiC and GaN, the measured added resistivity is typically four times r²SCAN's, and can be far more, probably because the carriers' own scattering is left out. So these values aren't those of a crystal with that many free carriers. The change in the force constants is cut off beyond the nearest atoms, in every method alike. Against r²SCAN's own forces for a frozen sound wave, on ten dopants, that put the bonds' part of the scattering off by about 10% in the middle of the acoustic band, and by a typical factor of 1.5 (2.7 at worst) at the lowest frequencies tested, either way. Against published calculations of 12 defects, r²SCAN's added resistivity is within 40% for nine. For three shallow dopants it's about two to four times smaller than theirs, which we haven't explained."}, "results": {"r²SCAN": {"mean_conductivity_at_300_K_without_free_carriers_W_per_m_K": {"pure": 477, "1e17 per cm³": 470, "1e18 per cm³": 426, "1e19 per cm³": 273, "1e20 per cm³": 90.9, "1e21 per cm³": 18.7}, "defects_per_cm3_that_lower_it_by": {"a tenth": 9.3e+17, "half": 1.5e+19}, "with_1e20_defects_per_cm3": {"fall_at_300_K_percent": 81, "added_thermal_resistivity_at_300_K_m_K_per_kW": 8.9, "conductivity_at_300_K_with_part_of_the_scattering_W_per_m_K": {"the change of mass alone": 470, "the change of the bonds alone": 90.3}, "other_conductivities_W_per_m_K": {"at 200 K": {"pure": 921, "with_defects": 102}, "at 400 K": {"pure": 317, "with_defects": 82.0}, "at 600 K": {"pure": 190, "with_defects": 67.8}, "with boundaries that limit free paths to 20 nm, at 300 K": {"pure": 37.9, "with_defects": 26.3}, "with boundaries that limit free paths to 100 nm, at 300 K": {"pure": 115, "with_defects": 49.0}, "with boundaries that limit free paths to 1000 nm, at 300 K": {"pure": 282, "with_defects": 65.0}}, "below_which_half_of_the_heat_is_carried_by_relaxation_times_at_300_K": {"frequency_THz": {"pure": 5.7}, "free_path_nm": {"pure": 470}}, "mean_scattering_rates_of_phonons_at_300_K_per_ns": {"2 THz": {"by_the_defects": 43, "by_their_mass_alone": 0.0021, "by_their_bonds_alone": 47, "in_the_pure_crystal": 1.9}, "3 THz": {"by_the_defects": 290, "by_their_mass_alone": 0.011, "by_their_bonds_alone": 260, "in_the_pure_crystal": 9.2}, "4 THz": {"by_the_defects": 280, "by_their_mass_alone": 0.035, "by_their_bonds_alone": 290, "in_the_pure_crystal": 8.1}, "6 THz": {"by_the_defects": 200, "by_their_mass_alone": 0.19, "by_their_bonds_alone": 200, "in_the_pure_crystal": 25}, "8 THz": {"by_the_defects": 170, "by_their_mass_alone": 0.75, "by_their_bonds_alone": 170, "in_the_pure_crystal": 28}, "12 THz": {"by_the_defects": 140, "by_their_mass_alone": 1.4, "by_their_bonds_alone": 150, "in_the_pure_crystal": 100}}}, "lowest_resonance": {"frequency_THz": 2.6}, "the_guest's_neighbours": [{"to": "2 C", "distance_Å": 1.97, "stretching_constant_eV_per_Å2": 3.7}, {"to": "1 C", "distance_Å": 1.98, "stretching_constant_eV_per_Å2": 3.4}, {"to": "2 Si", "distance_Å": 2.23, "stretching_constant_eV_per_Å2": 5.1}, {"to": "1 Si", "distance_Å": 2.26, "stretching_constant_eV_per_Å2": 4.8}, {"to": "2 Si", "distance_Å": 2.38, "stretching_constant_eV_per_Å2": 3.4}, {"to": "1 Si", "distance_Å": 2.39, "stretching_constant_eV_per_Å2": 3.3}, {"to": "1 Si", "distance_Å": 3.39, "stretching_constant_eV_per_Å2": 0.1}], "C's_neighbours_in_the_pure_crystal": [{"to": "4 Si", "distance_Å": 1.89, "stretching_constant_eV_per_Å2": 10.0}], "principal_stiffnesses_against_moving_that_atom_alone_eV_per_Å2": {"Li": [6.7, 12.0, 12.2], "C in the pure crystal": [25.4, 25.4, 25.4]}}, "HSE06": {"no_result": "In r²SCAN, its distortion in the large supercell is much like that in the small one, but turned or mirrored. So the force constants that HSE06 takes from r²SCAN don't fit its own, and no values are given."}, "PBEsol": {"no_result": "In r²SCAN, its distortion in the large supercell is much like that in the small one, but turned or mirrored. So the force constants that PBEsol takes from r²SCAN don't fit its own, and no values are given."}}, "agreement": "Fewer than two methods gave a result, so there's nothing to compare.", "structure": {"host": {"cell_in_Å": {"r²SCAN": {"a": 4.354}, "HSE06": {"a": 4.344}, "PBEsol": {"a": 4.358}}, "sites_in_r²SCAN": [["Si", "4a", 0.0, 0.0, 0.0], ["C", "4c", 0.25, 0.25, 0.25]], "starting_structure": "a measured one from the Crystallography Open Database"}, "the_guest's_place_in_r²SCAN_as_fractions_of_the_cell": [0.47, 0.463, 0.462], "nearby_atoms_in_r²SCAN_in_Å_from_the_guest_with_x_along_a_and_y_in_the_plane_of_a_and_b": [["Li", 0.0, 0.0, 0.0], ["C", -0.98, 1.21, 1.21], ["C", 1.22, 1.25, -0.94], ["C", 1.22, -0.95, 1.24], ["Si", 0.19, 0.22, -2.21], ["Si", 0.18, -2.22, 0.21], ["Si", -2.25, 0.15, 0.15], ["Si", 2.37, 0.15, 0.16], ["Si", 0.12, 0.14, 2.39], ["Si", 0.12, 2.38, 0.15]]}, "notes": {"on all the methods": ["These values are for this defect alone, spread at random, with no clusters or precipitates. The higher concentrations may be far more than the crystal can dissolve.", "A charged defect comes with free carriers or with other defects that balance its charge, and their own scattering is left out, as is any heat that carriers conduct. For a shallow dopant, the free carriers can scatter more than the dopant does.", "The charge's pull on the ions is included only within the supercell. In 16 tests in r²SCAN, carrying it on to 11 Å by Coulomb's law typically raised the added resistivity by about 10% (from −4 to +21%), so it's probably a little low here, unless other charges screen that pull. The rates at the lowest frequencies typically rose by half, and at most nearly threefold, while some others fell. In 56 more tests it moved the lowest resonance by over 10% in about a tenth, and at most by a factor of two.", "Scattering by the defect's spin, or by its hopping between equivalent distortions, is left out.", "In r²SCAN the guest has moved 1.6 Å off the site of the C that it replaces, so it isn't a plain substitution, and is more like an interstitial beside a vacancy.", "Spin–orbit coupling is left out.", "In r²SCAN, the added resistivity at 1e20 per cm³ changes by 9.8% without the finest mesh of wavevectors, by relaxation times, and by 6% if the second neighbours' own force constants come from the strain alone.", "In the small supercell, one k-point leaves a force of up to 0.32 eV/Å in r²SCAN on the structure that was relaxed with several. So the defect feels its periodic images strongly there, and the other methods' differences from r²SCAN are less sure.", "The pure crystal's own force constants and scattering rates were calculated once beforehand, in 93 core-hours, which the runs below leave out.", "VASP prints its BRMIX warning once in a charged cell's first, rough run, since that starts from neutral atoms' density. That one is harmless."], "on r²SCAN": ["One distortion of the atoms around the defect is nearly unstable, with 4.6% of its stiffness in the pure crystal. Small errors in the force constants then matter much, so these values are rough."]}, "run_times": ["r²SCAN relaxation in VASP, 3 runs (64 to 216 atoms): 400 to 1,804 s each on 32 vCPUs (AMD EPYC).", "r²SCAN relaxation in VASP (64 atoms): 51 s on 16 vCPUs (AMD EPYC).", "r²SCAN force constants in VASP, 4 runs (64 atoms): 389 to 1,641 s each on 16 vCPUs (AMD EPYC, Intel Xeon).", "the change in the force constants, and the supercell's stability, 4 runs: 1 to 2 s each on 4 vCPUs (AMD EPYC, Intel Xeon).", "r²SCAN force constants in VASP, 10 runs (216 atoms): 1,393 to 2,854 s each on 32 vCPUs (AMD EPYC).", "the change in the force constants, matched between the supercells, 3 runs: 2 s each on 4 vCPUs (Intel Xeon).", "the T-matrix, and the Boltzmann equation in phono3py, 3 runs: 291 to 515 s each on 16 vCPUs (AMD EPYC, Intel Xeon).", "the scattering's phase shifts, for any resonances, 3 runs: 79 to 100 s each on 16 vCPUs (Intel Xeon).", "HSE06 relaxation in VASP (64 atoms): 283 s on 16 vCPUs (AMD EPYC).", "HSE06 single point, with the orbitals' phases, in VASP (64 atoms): 198 s on 16 vCPUs (Intel Xeon).", "HSE06 force constants in VASP, 4 runs (64 atoms): 1,114 to 1,891 s each on 16 vCPUs (AMD EPYC).", "PBEsol relaxation in VASP (64 atoms): 161 s on 16 vCPUs (AMD EPYC).", "PBEsol force constants in VASP (64 atoms): 1,164 s on 16 vCPUs (AMD EPYC)."]}